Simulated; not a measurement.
{"formula": "MnNi2Zn", "space_group": "Fm-3m", "property": "Bader charges", "method": {"name": "r²SCAN, with Bader's analysis of the density", "program": "our DFT code", "known_error": "In our tests on over 100 crystals, our DFT code's and VASP's mean charges of an element differed by 0.01 e in the median, and by about 0.3 e at most, in perchlorates, where our DFT code's match a calculation with all the electrons."}, "notes": ["A Bader charge is not an oxidation state: in a salt it's usually smaller, and in an alloy it also counts how the atoms share the space.", "Our own script averages the atoms' charges, and gives any maximum of the density on a bond between two like atoms of a non-metal or metalloid to those atoms.", "Electrons between the atoms, as in an electride, count as an atom's unless the density has a maximum there.", "The remaining notes are on the crystal's structure and ground state.", "r²SCAN can give a metal moments that are too large, or that the real one lacks, and can choose the wrong order."], "values": {"mean_charges_e": {"Mn": 0.62, "Ni": -0.39, "Zn": 0.16}, "mean_basin_volumes_Å3": {"Mn": 10.8, "Ni": 12.7, "Zn": 11.4}}, "structure": {"cell": {"a": 5.751}, "sites": [["Mn", "4a", 0, 0, 0], ["Ni", "8c", 0.25, 0.25, 0.25], ["Zn", "4b", 0.5, 0.5, 0.5]], "relaxed_in": "r²SCAN", "starting_structure": "a calculated one from the Materials Project"}, "ground_state": {"method": "r²SCAN", "program": "our DFT code", "energy_above_hull_meV_per_atom": 0, "magnetic_order": "ferromagnetic"}, "run_times": {"this_property": ["Our DFT code, r²SCAN single point with Bader charges (4 atoms, 16×16×16 k-mesh, spin-polarised): 37 s on 4 vCPUs (AMD EPYC)."]}}